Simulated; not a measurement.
{"formula": "ZnTe", "crystal": "ZnTe", "space_group": "F-43m", "property": "how much a point defect lowers the lattice thermal conductivity", "of": {"defect": "Sb on Te's site", "site": "4c (0.25, 0.25, 0.25)", "charge": -1, "unpaired_electrons": 0, "guest's_distance_from_that_site_in_r²SCAN_Å": 0.0, "masses_amu": {"Sb": 121.8, "Te": 127.6}, "1e20_per_cm3_as_percent_of_the_atoms": 0.29}, "series": ["Defects on Te's site in ZnTe, at a charge of −1, as scatterers of heat", "Sb on Te's site in ZnTe, at each charge, as a scatterer of heat", "Sb on Te's site in different crystals, at a charge of −1, as a scatterer of heat"], "method": {"programs": "VASP 6.6.1 for the forces, phono3py 4.13 for three-phonon scattering and the Boltzmann equation, FourPhonon 1.3 for four-phonon scattering, and our own scripts for the sum over the three lowest branches, isotope scattering (by Tamura's formula), relaxations, force constants and T-matrix", "steps": ["The defect's spin and starting structure were taken from a separate search of ours in VASP, among several structures.", "It was relaxed in r²SCAN in supercells of 64 and 216 sites, and from r²SCAN's structure in HSE06 and in PBEsol in 64, each at that method's own lattice constants, in a uniform background charge. Since one k-point can distort a defect in the small supercell, r²SCAN relaxed it there with 4 symmetric ones, and the force that one alone then leaves was taken out of the other two methods' relaxations. Its distances and stretching constants are given for the large supercell in r²SCAN, and for the small one in the other two.", "In each of those, force constants were calculated for the guest and its first neighbours, and for any far-moved or spin-bearing atoms and their neighbours, by moves of ±0.02 Å, with symmetry used for equivalent atoms. In r²SCAN's small supercell that was done for the nearest 17 atoms, out to about the second neighbours, and every method takes the outer ones' part from there. HSE06 and PBEsol take the change from the small supercell to the large one from r²SCAN. Further out, to about 12 Å, the change in the force constants comes from the defect's strain and the pure crystal's third-order constants.", "Each phonon's rate of scattering is the T-matrix's, which holds to all orders for one defect in an endless crystal (after Mingo and others, 2010). It's averaged over the defect's orientations, multiplied by the concentration, and added to the phonon's other rates. A rate that is given for a frequency is a weighted mean over the phonons within about 12% of it, each scaled to it as the fourth power (or within about 20% and as the square, for the pure crystal's). So near a sharp resonance it can be far from the rate at that very frequency. Mass and bonds interfere, so their separate parts don't add up to the whole. A resonance here is a frequency at which one scattering channel's phase shift rises through an odd multiple of π/2, where that channel scatters as strongly as it can. It may be sharp or very broad, and is counted only if the shift goes on by at least 0.1π before it falls back. The shifts are found with the crystal's spectrum smoothed over about 0.2% of its highest frequency, so a resonance that needs a sharper feature of that spectrum, such as a flat band's edge, isn't counted. In 200 tests on coarser grids of frequencies and wavevectors, 96% gave the same result within 3%. In the others the lowest resonance moved by up to 60%, or was found on only one grid.", "The pure crystal was relaxed in each method, at 0 K and with no thermal expansion. HSE06's was relaxed in r²SCAN with the hybrid's change in the forces and stress added, as found in a supercell of 64 atoms.", "Its harmonic force constants come from moving each atom by ±0.02 Å, in r²SCAN in a supercell of 216 atoms. HSE06's and PBEsol's are those, plus the method's own difference from r²SCAN in 64 atoms. Each supercell has one k-point, away from Γ, and a cutoff of 420 eV. The dipoles' long-range part has VASP's Born charges in PBEsol, and the electronic permittivity in r²SCAN from our DFT code. It's multiplied by 1.06 in HSE06 and 0.84 in PBEsol, as fitted to their distant force constants.", "Its third- and fourth-order constants were fitted to the forces in small, randomly shaken supercells, in r²SCAN and in PBEsol. HSE06 has no fit of its own. It takes r²SCAN's, with the third order multiplied by 0.99, the ratio of the two methods' cubic forces in one shaken supercell.", "The conductivity is the lattice's alone, with three-phonon, four-phonon and natural isotope scattering, and is a mean over directions unless one is named. Relaxation times were summed over a mesh of 29,791 wavevectors, except in the three lowest branches, which our own script summed over 6,000 distinct ones that crowd towards Γ. There the three- and four-phonon rates are interpolated, with the three-phonon ones near Γ calculated on meshes two and four times as fine. For longer waves than were calculated, both are taken to fall as the square of the frequency. What the full solution of the Boltzmann equation adds to the relaxation times' result was taken from a mesh of 9,261 wavevectors, and the tunnelling between branches was added."], "known_error": "This method missed our pass mark against measurements at 300 K. For 11 impurities that give few free carriers, r²SCAN's added thermal resistivity is typically off by a factor of 1.6, either way, where the mark was 1.5. The worst three are off by 2.5 to 3, and the conductivity itself typically by 22%. Of 21 pairs of their samples that differ clearly, 15 are in the right order. A twelfth impurity gave no result. It's much worse for dopants that give free carriers. For five in Si, 3C-SiC and GaN, the measured added resistivity is typically four times r²SCAN's, and can be far more, probably because the carriers' own scattering is left out. So these values aren't those of a crystal with that many free carriers. The change in the force constants is cut off beyond the nearest atoms, in every method alike. Against r²SCAN's own forces for a frozen sound wave, on ten dopants, that put the bonds' part of the scattering off by about 10% in the middle of the acoustic band, and by a typical factor of 1.5 (2.7 at worst) at the lowest frequencies tested, either way. Against published calculations of 12 defects, r²SCAN's added resistivity is within 40% for nine. For three shallow dopants it's about two to four times smaller than theirs, which we haven't explained."}, "results": {"r²SCAN": {"mean_conductivity_at_300_K_without_free_carriers_W_per_m_K": {"pure": 18.3, "1e17 per cm³": 18.3, "1e18 per cm³": 18.2, "1e19 per cm³": 18.2, "1e20 per cm³": 17.4, "1e21 per cm³": 13.5}, "defects_per_cm3_that_lower_it_by": {"a tenth": 2.5e+20, "half": "over 1e21"}, "with_1e20_defects_per_cm3": {"fall_at_300_K_percent": 4.6, "added_thermal_resistivity_at_300_K_m_K_per_kW": 2.6, "conductivity_at_300_K_with_part_of_the_scattering_W_per_m_K": {"the change of mass alone": 18.2, "the change of the bonds alone": 17.4}, "other_conductivities_W_per_m_K": {"at 200 K": {"pure": 29.7, "with_defects": 27.6}, "at 400 K": {"pure": 12.8, "with_defects": 12.4}, "at 600 K": {"pure": 7.64, "with_defects": 7.5}, "with boundaries that limit free paths to 20 nm, at 300 K": {"pure": 3.06, "with_defects": 2.93}, "with boundaries that limit free paths to 100 nm, at 300 K": {"pure": 6.65, "with_defects": 6.3}, "with boundaries that limit free paths to 1000 nm, at 300 K": {"pure": 13.0, "with_defects": 12.3}}, "below_which_half_of_the_heat_is_carried_by_relaxation_times_at_300_K": {"frequency_THz": {"pure": 1.0}, "free_path_nm": {"pure": 380}}, "mean_scattering_rates_of_phonons_at_300_K_per_ns": {"0.5 THz": {"by_the_defects": 0.005, "by_their_mass_alone": 0.00019, "by_their_bonds_alone": 0.0048, "in_the_pure_crystal": 3.7}, "1 THz": {"by_the_defects": 0.26, "by_their_mass_alone": 0.0046, "by_their_bonds_alone": 0.27, "in_the_pure_crystal": 6.8}, "1.5 THz": {"by_the_defects": 8.1, "by_their_mass_alone": 0.053, "by_their_bonds_alone": 8.5, "in_the_pure_crystal": 49}, "2 THz": {"by_the_defects": 6.5, "by_their_mass_alone": 0.074, "by_their_bonds_alone": 6.5, "in_the_pure_crystal": 67}}}, "lowest_resonance": "none up to 2.9 THz, below which over 90% of the pure crystal's heat is carried", "the_guest's_neighbours": [{"to": "4 Zn", "distance_Å": 2.55, "stretching_constant_eV_per_Å2": 6.0}], "Te's_neighbours_in_the_pure_crystal": [{"to": "4 Zn", "distance_Å": 2.65, "stretching_constant_eV_per_Å2": 3.4}], "principal_stiffnesses_against_moving_that_atom_alone_eV_per_Å2": {"Sb": [10.5, 10.5, 10.5], "Te in the pure crystal": [7.6, 7.6, 7.6]}}, "HSE06": {"mean_conductivity_at_300_K_without_free_carriers_W_per_m_K": {"pure": 17.5, "1e17 per cm³": 17.5, "1e18 per cm³": 17.5, "1e19 per cm³": 17.4, "1e20 per cm³": 16.6, "1e21 per cm³": 12.9}, "defects_per_cm3_that_lower_it_by": {"a tenth": 2.4e+20, "half": "over 1e21"}, "with_1e20_defects_per_cm3": {"fall_at_300_K_percent": 4.8, "added_thermal_resistivity_at_300_K_m_K_per_kW": 2.9, "conductivity_at_300_K_with_part_of_the_scattering_W_per_m_K": {"the change of mass alone": 17.5, "the change of the bonds alone": 16.6}, "other_conductivities_W_per_m_K": {"at 200 K": {"pure": 28.4, "with_defects": 26.3}, "at 400 K": {"pure": 12.2, "with_defects": 11.8}, "at 600 K": {"pure": 7.27, "with_defects": 7.13}, "with boundaries that limit free paths to 20 nm, at 300 K": {"pure": 2.95, "with_defects": 2.82}, "with boundaries that limit free paths to 100 nm, at 300 K": {"pure": 6.41, "with_defects": 6.04}, "with boundaries that limit free paths to 1000 nm, at 300 K": {"pure": 12.5, "with_defects": 11.9}}, "below_which_half_of_the_heat_is_carried_by_relaxation_times_at_300_K": {"frequency_THz": {"pure": 1.0}, "free_path_nm": {"pure": 390}}, "mean_scattering_rates_of_phonons_at_300_K_per_ns": {"0.5 THz": {"by_the_defects": 0.0048, "by_their_mass_alone": 0.0002, "by_their_bonds_alone": 0.0047, "in_the_pure_crystal": 3.7}, "1 THz": {"by_the_defects": 0.26, "by_their_mass_alone": 0.0047, "by_their_bonds_alone": 0.28, "in_the_pure_crystal": 6.9}, "1.5 THz": {"by_the_defects": 9.2, "by_their_mass_alone": 0.055, "by_their_bonds_alone": 9.6, "in_the_pure_crystal": 51}, "2 THz": {"by_the_defects": 7.3, "by_their_mass_alone": 0.075, "by_their_bonds_alone": 7.3, "in_the_pure_crystal": 69}}}, "lowest_resonance": "none up to 2.8 THz, below which over 90% of the pure crystal's heat is carried", "the_guest's_neighbours": [{"to": "4 Zn", "distance_Å": 2.56, "stretching_constant_eV_per_Å2": 5.9}], "Te's_neighbours_in_the_pure_crystal": [{"to": "4 Zn", "distance_Å": 2.66, "stretching_constant_eV_per_Å2": 3.4}], "principal_stiffnesses_against_moving_that_atom_alone_eV_per_Å2": {"Sb": [10.3, 10.3, 10.3], "Te in the pure crystal": [7.5, 7.5, 7.5]}}, "PBEsol": {"mean_conductivity_at_300_K_without_free_carriers_W_per_m_K": {"pure": 21.6, "1e17 per cm³": 21.6, "1e18 per cm³": 21.6, "1e19 per cm³": 21.5, "1e20 per cm³": 20.4, "1e21 per cm³": 14.9}, "defects_per_cm3_that_lower_it_by": {"a tenth": 1.9e+20, "half": "over 1e21"}, "with_1e20_defects_per_cm3": {"fall_at_300_K_percent": 5.7, "added_thermal_resistivity_at_300_K_m_K_per_kW": 2.8, "conductivity_at_300_K_with_part_of_the_scattering_W_per_m_K": {"the change of mass alone": 21.6, "the change of the bonds alone": 20.3}, "other_conductivities_W_per_m_K": {"at 200 K": {"pure": 36.4, "with_defects": 33.1}, "at 400 K": {"pure": 14.7, "with_defects": 14.1}, "at 600 K": {"pure": 8.43, "with_defects": 8.24}, "with boundaries that limit free paths to 20 nm, at 300 K": {"pure": 2.9, "with_defects": 2.77}, "with boundaries that limit free paths to 100 nm, at 300 K": {"pure": 6.35, "with_defects": 5.99}, "with boundaries that limit free paths to 1000 nm, at 300 K": {"pure": 13.5, "with_defects": 12.7}}, "below_which_half_of_the_heat_is_carried_by_relaxation_times_at_300_K": {"frequency_THz": {"pure": 0.91}, "free_path_nm": {"pure": 560}}, "mean_scattering_rates_of_phonons_at_300_K_per_ns": {"0.5 THz": {"by_the_defects": 0.0076, "by_their_mass_alone": 0.00021, "by_their_bonds_alone": 0.0074, "in_the_pure_crystal": 3.5}, "1 THz": {"by_the_defects": 0.47, "by_their_mass_alone": 0.0056, "by_their_bonds_alone": 0.5, "in_the_pure_crystal": 6.1}, "1.5 THz": {"by_the_defects": 14, "by_their_mass_alone": 0.068, "by_their_bonds_alone": 15, "in_the_pure_crystal": 62}, "2 THz": {"by_the_defects": 6.6, "by_their_mass_alone": 0.067, "by_their_bonds_alone": 7.1, "in_the_pure_crystal": 83}}}, "lowest_resonance": "none up to 2.5 THz, below which over 90% of the pure crystal's heat is carried", "the_guest's_neighbours": [{"to": "4 Zn", "distance_Å": 2.54, "stretching_constant_eV_per_Å2": 6.0}], "Te's_neighbours_in_the_pure_crystal": [{"to": "4 Zn", "distance_Å": 2.63, "stretching_constant_eV_per_Å2": 3.7}], "principal_stiffnesses_against_moving_that_atom_alone_eV_per_Å2": {"Sb": [10.2, 10.2, 10.2], "Te in the pure crystal": [7.6, 7.6, 7.6]}}}, "agreement": "At 300 K, 1e20 of these defects per cm³ lower the mean conductivity by 4.6% in r²SCAN, 4.8% in HSE06 and 5.7% in PBEsol. So the methods agree closely on the added resistivity, whose largest value is 1.09 times the smallest. Beside that of the Te that it replaces, the guest's mean stiffness is 37% higher in r²SCAN, 38% higher in HSE06 and 34% higher in PBEsol. In every method the change of the bonds alone scatters more than that of mass. None of them has a resonance in the range that was searched.", "structure": {"host": {"cell_in_Å": {"r²SCAN": {"a": 6.114}, "HSE06": {"a": 6.138}, "PBEsol": {"a": 6.071}}, "sites_in_r²SCAN": [["Zn", "4a", 0.0, 0.0, 0.0], ["Te", "4c", 0.25, 0.25, 0.25]], "starting_structure": "a measured one from the Crystallography Open Database"}, "the_guest's_place_in_r²SCAN_as_fractions_of_the_cell": [0.25, 0.25, 0.25], "nearby_atoms_in_r²SCAN_in_Å_from_the_guest_with_x_along_a_and_y_in_the_plane_of_a_and_b": [["Sb", 0.0, 0.0, 0.0], ["Zn", -1.47, -1.47, -1.47], ["Zn", 1.47, 1.47, -1.47], ["Zn", 1.47, -1.47, 1.47], ["Zn", -1.48, 1.47, 1.47], ["Te", 3.06, 3.06, -0.01], ["Te", -3.06, -3.06, -0.02], ["Te", -3.06, -0.01, -3.06], ["Te", 0.01, 3.06, -3.06], ["Te", 3.06, -0.01, 3.06], ["Te", 0.01, -3.06, 3.06], ["Te", 3.06, -3.06, 0.01], ["Te", -0.01, -3.06, -3.06], ["Te", 3.06, 0.01, -3.06], ["Te", -3.06, 3.06, 0.01], ["Te", -3.06, 0.01, 3.06], ["Te", -0.01, 3.06, 3.06]]}, "notes": {"on all the methods": ["These values are for this defect alone, spread at random, with no clusters or precipitates. The higher concentrations may be far more than the crystal can dissolve.", "A charged defect comes with free carriers or with other defects that balance its charge, and their own scattering is left out, as is any heat that carriers conduct. For a shallow dopant, the free carriers can scatter more than the dopant does.", "The charge's pull on the ions is included only within the supercell. In 16 tests in r²SCAN, carrying it on to 11 Å by Coulomb's law typically raised the added resistivity by about 10% (from −4 to +21%), so it's probably a little low here, unless other charges screen that pull. The rates at the lowest frequencies typically rose by half, and at most nearly threefold, while some others fell. In 56 more tests it moved the lowest resonance by over 10% in about a tenth, and at most by a factor of two.", "Spin–orbit coupling is left out.", "In r²SCAN, the added resistivity at 1e20 per cm³ changes by 0.7% without the finest mesh of wavevectors, by relaxation times, and by 28% if the second neighbours' own force constants come from the strain alone. So the change in the bonds reaches far, and some of it probably lies beyond the atoms that were moved.", "The pure crystal's own force constants and scattering rates were calculated once beforehand, in 942 core-hours, which the runs below leave out.", "VASP prints its BRMIX warning once in a charged cell's first, rough run, since that starts from neutral atoms' density. That one is harmless."]}, "run_times": ["r²SCAN relaxation in VASP, 2 runs (64 to 216 atoms): 1,277 to 10,790 s each on 32 vCPUs (AMD EPYC).", "r²SCAN relaxation in VASP (64 atoms): 308 s on 16 vCPUs (AMD EPYC).", "r²SCAN force constants in VASP, 2 runs (64 atoms): 1,340 to 2,152 s each on 16 vCPUs (AMD EPYC, Intel Xeon).", "the change in the force constants, and the supercell's stability, 8 runs: 2 s each on 4 vCPUs (AMD EPYC).", "r²SCAN force constants in VASP, 2 runs (216 atoms): 12,160 to 15,151 s each on 32 vCPUs (AMD EPYC, Intel Xeon).", "the T-matrix, and the Boltzmann equation in phono3py, 3 runs: 285 to 444 s each on 16 vCPUs (AMD EPYC, Intel Xeon).", "the scattering's phase shifts, for any resonances, 3 runs: 85 to 110 s each on 16 vCPUs (AMD EPYC).", "HSE06 relaxation in VASP (64 atoms): 614 s on 32 vCPUs (AMD EPYC).", "HSE06 force constants in VASP, 2 runs (64 atoms): 2,184 to 2,935 s each on 32 vCPUs (AMD EPYC, Intel Xeon).", "PBEsol relaxation in VASP (64 atoms): 221 s on 16 vCPUs (AMD EPYC).", "PBEsol force constants in VASP (64 atoms): 626 s on 16 vCPUs (Intel Xeon)."]}